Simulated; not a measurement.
{"material": "amorphous In₆₉Zn₃₁ oxide", "family": "amorphous oxide semiconductors", "design": {"base": "In", "second": "Zn", "second_percent": 31, "third": null, "third_percent": 0, "fourth": null, "fourth_percent": 0}, "nominal_atomic_percent": {"In": 29.42, "O": 57.36, "Zn": 13.22}, "method": "One cell of this glass, which learned potentials quenched from the melt and DFT then relaxed. One cell's values scatter about the glass's. Springs kept the hot anions from pairing. So fast a quench leaves more disorder than a real glass has, and the composition may really crystallise or unmix. VASP then calculated the cells in r²SCAN+rVV10 at one k-point, without spin. A cell counts as relaxed if no force is over 0.15 eV/Å. A learned potential proposes how the ions follow a strain or a field, and directions in which it slides are pinned. That can leave one cell's modulus a fifth too high. The moduli are Voigt's averages, an upper bound. Neighbours are counted within 1.32 times the cation's usual distance to its three nearest anions, and their means are over the cations. The mean bond length averages each kind of bond's median. The formation energy is from the elements' crystals and molecules, whose runs had their own cutoff and k-meshes, with no correction. The electrons' responses are plain r²SCAN's. ε∞ is from our DFT code, by perturbation theory on a 3×3×3 mesh, with the cells as VASP had relaxed them. The ions' part of κ is VASP's, with Born charges from a finite field at one k-point. The spectrum is VASP's, of independent electrons on a 3×3×3 mesh, with the empty bands raised by HSE06's shift. Tauc's line is fitted where α is 30,000 to 200,000 per cm, and no gap is given where it ends well below the cells' lowest transitions. The index is at 633 nm, from our DFT code's ε∞, with that spectrum's dispersion.", "check_against_measurements": {"summary": "Against measurements on dense films and bulk glasses of oxides and oxynitrides, this method's mean error, and its root-mean-square error in a change, were: density 1% low and 5% (45 cases); Young's modulus 18% low and 21% (29 cases); index 1% high and 3% (34 cases); dielectric constant κ 3% low and 37% (76 cases); Tauc gap 13% low and 23% (31 cases, and 1 with no value). Over amorphous materials of all sorts, they were 1% high and 2% for 50 bond lengths, and 1% high and 13% for 53 coordination numbers. No formation energy or thermal conductivity was compared. Those cases had ε∞ from VASP's finite field at one k-point, so the index and κ with our DFT code's ε∞ haven't been compared with measurements.", "properties": {"density": {"bar": "met", "least_change_taken_as_resolved": "12%"}, "Young's modulus": {"bar": "missed, with an error in a change of 21% (23% among films), against a bar of 11% and 64% for predicting no change", "least_change_taken_as_resolved": "26%"}, "refractive index": {"bar": "missed, with an error in a change of 4.1% among films, against a bar of 3.5% and 19% for predicting no change", "least_change_taken_as_resolved": "7%"}, "dielectric constant κ": {"bar": "missed, with an error in a change of 37% (45% among films), against a bar of 15% and 90% for predicting no change", "least_change_taken_as_resolved": "57%"}, "mean bond length": {"bar": "missed, with an error in a change of 2.7% among films, against a bar of 2% and 22% for predicting no change", "least_change_taken_as_resolved": "4%"}, "mean coordination number": {"bar": "missed, with an error in a change of 13% (15% among films), against a bar of 10% and 69% for predicting no change", "least_change_taken_as_resolved": "17%"}}}, "atoms_in_the_cell": {"In": 30, "O": 59, "Zn": 14}, "density_g_per_cm3": 6.619, "youngs_modulus_gpa": 115.757, "mean_coordination": 5.273, "mean_bond_length_angstrom": 2.121, "formation_energy_ev_per_atom": -1.711, "static_dielectric_constant": 15.178, "refractive_index": 2.208, "bulk_modulus_gpa": 110.896, "shear_modulus_gpa": 43.648, "electronic_dielectric_constant": 4.533, "hse06_gap_between_levels_at_gamma_ev": 2.046, "failures": [], "structure_from_the_learned_potential": {"cubic_cell_side_angstrom": 11.035, "positions_angstrom": {"In": [[0.209, 7.819, 10.626], [9.728, 10.991, 9.334], [5.454, 6.542, 10.194], [6.393, 9.587, 4.303], [8.456, 9.863, 1.461], [2.821, 10.991, 10.279], [8.108, 8.221, 9.419], [10.988, 5.637, 5.202], [4.253, 0.872, 5.014], [8.301, 5.416, 0.13], [2.748, 5.03, 3.721], [7.805, 5.294, 7.25], [2.734, 8.203, 8.581], [3.035, 8.317, 4.747], [5.965, 7.176, 2.437], [7.465, 1.547, 3.783], [8.413, 4.546, 3.274], [5.708, 4.208, 5.038], [7.095, 0.392, 6.911], [10.191, 10.623, 5.053], [1.682, 0.264, 6.973], [5.727, 8.372, 7.175], [2.26, 3.346, 7.027], [0.628, 2.235, 10.228], [0.58, 4.558, 1.396], [3.371, 8.832, 1.365], [5.149, 4.233, 1.791], [10.911, 5.292, 8.555], [0.38, 2.226, 3.663], [0.082, 7.801, 2.911]], "O": [[7.629, 5.086, 5.192], [6.958, 6.837, 8.3], [6.459, 3.301, 3.298], [8.866, 1.154, 7.78], [7.003, 9.727, 8.218], [9.703, 6.389, 9.938], [6.878, 7.912, 5.471], [5.051, 2.287, 0.994], [0.213, 1.43, 5.617], [2.157, 8.722, 10.638], [8.095, 10.958, 5.031], [9.261, 3.95, 7.93], [7.011, 5.44, 1.872], [5.419, 10.314, 6.069], [2.649, 10.365, 5.242], [2.844, 10.266, 8.342], [2.569, 10.948, 1.407], [1.939, 8.854, 2.944], [1.654, 6.702, 4.502], [9.274, 2.682, 3.777], [4.822, 10.424, 0.044], [3.53, 4.311, 5.529], [0.742, 4.289, 3.653], [2.739, 2.107, 10.54], [0.894, 4.356, 10.252], [7.235, 7.29, 0.013], [5.633, 0.353, 3.395], [6.153, 1.546, 8.889], [7.448, 8.645, 2.739], [10.388, 9.07, 1.236], [9.667, 6.229, 3.685], [4.513, 7.182, 0.959], [5.727, 4.47, 7.192], [8.027, 10.204, 10.515], [11.019, 10.045, 6.913], [10.113, 8.644, 4.522], [6.084, 1.999, 5.751], [3.486, 1.693, 6.84], [0.469, 2.362, 1.452], [10.02, 8.935, 9.165], [7.302, 4.028, 10.006], [3.032, 4.718, 8.366], [4.808, 5.555, 3.484], [2.856, 4.16, 1.783], [9.74, 6.633, 6.706], [0.501, 4.366, 6.707], [0.572, 0.092, 10.391], [0.054, 0.154, 3.156], [4.7, 8.019, 9.028], [0.904, 1.985, 8.117], [0.665, 6.611, 1.293], [8.143, 0.821, 1.902], [9.463, 4.204, 1.372], [3.772, 7.519, 6.576], [9.557, 1.872, 10.357], [4.754, 4.659, 10.707], [2.736, 1.69, 3.595], [0.963, 7.167, 8.506], [4.641, 8.614, 3.391]], "Zn": [[5.295, 0.492, 1.538], [9.385, 2.189, 1.283], [10.293, 2.468, 7.006], [4.067, 5.635, 7.047], [8.275, 2.648, 9.104], [0.487, 10.751, 1.267], [2.019, 10.836, 3.41], [5.19, 2.576, 7.516], [2.942, 4.133, 10.207], [8.634, 7.418, 4.971], [5.739, 2.908, 10.315], [2.905, 2.106, 1.579], [6.216, 10.702, 9.783], [10.667, 8.237, 7.382]]}}, "structure_relaxed_by_dft": {"cubic_cell_side_angstrom": 10.999, "positions_angstrom": {"In": [[0.218, 7.774, 10.609], [9.792, 10.928, 9.148], [5.455, 6.522, 10.143], [6.365, 9.572, 4.29], [8.43, 9.851, 1.415], [2.843, 10.943, 10.24], [8.091, 8.199, 9.396], [10.934, 5.635, 5.177], [4.211, 0.88, 5.001], [8.283, 5.385, 0.143], [2.727, 4.99, 3.707], [7.774, 5.283, 7.231], [2.732, 8.154, 8.556], [3.018, 8.289, 4.73], [5.966, 7.159, 2.436], [7.449, 1.557, 3.799], [8.391, 4.529, 3.285], [5.682, 4.197, 5.018], [7.039, 0.413, 6.894], [10.145, 10.606, 5.079], [1.67, 0.274, 6.967], [5.703, 8.355, 7.154], [2.232, 3.335, 6.993], [0.65, 2.211, 10.178], [0.579, 4.53, 1.388], [3.376, 8.789, 1.361], [5.134, 4.227, 1.773], [10.885, 5.266, 8.518], [0.338, 2.213, 3.64], [0.073, 7.799, 2.92]], "O": [[7.584, 5.112, 5.173], [6.927, 6.816, 8.29], [6.445, 3.296, 3.276], [8.827, 1.171, 7.69], [7.014, 9.691, 8.161], [9.685, 6.334, 9.923], [6.827, 7.879, 5.44], [5.024, 2.272, 0.999], [0.258, 1.416, 5.593], [2.166, 8.659, 10.609], [8.055, 10.903, 5.022], [9.223, 3.947, 7.895], [7.002, 5.426, 1.872], [5.372, 10.29, 6.052], [2.596, 10.321, 5.24], [2.831, 10.214, 8.305], [2.584, 10.933, 1.405], [1.933, 8.821, 2.92], [1.653, 6.67, 4.497], [9.237, 2.71, 3.975], [4.833, 10.361, 0.048], [3.516, 4.276, 5.509], [0.713, 4.274, 3.63], [2.761, 2.095, 10.462], [0.885, 4.334, 10.22], [7.229, 7.278, 0.032], [5.61, 0.37, 3.4], [6.131, 1.528, 8.844], [7.436, 8.65, 2.727], [10.354, 9.032, 1.245], [9.619, 6.247, 3.655], [4.515, 7.136, 0.954], [5.701, 4.471, 7.18], [8.045, 10.208, 10.438], [10.883, 10.104, 7.031], [10.168, 8.602, 4.639], [6.056, 2.015, 5.724], [3.47, 1.687, 6.84], [0.469, 2.324, 1.434], [10.011, 8.859, 9.165], [7.293, 3.981, 9.999], [2.975, 4.729, 8.33], [4.782, 5.542, 3.474], [2.84, 4.141, 1.758], [9.69, 6.609, 6.7], [0.482, 4.341, 6.654], [0.609, 0.063, 10.327], [0.024, 0.134, 3.151], [4.698, 8.03, 9.016], [0.869, 1.991, 8.077], [0.659, 6.579, 1.313], [8.133, 0.843, 1.919], [9.427, 4.144, 1.396], [3.761, 7.496, 6.555], [9.558, 1.821, 10.258], [4.751, 4.641, 10.657], [2.71, 1.705, 3.605], [0.964, 7.132, 8.439], [4.626, 8.596, 3.371]], "Zn": [[5.281, 0.478, 1.543], [9.325, 2.16, 1.173], [10.229, 2.493, 6.91], [4.044, 5.623, 7.022], [8.258, 2.62, 9.052], [0.484, 10.727, 1.248], [2.001, 10.798, 3.393], [5.154, 2.591, 7.501], [2.94, 4.127, 10.173], [8.598, 7.407, 4.976], [5.715, 2.876, 10.28], [2.891, 2.086, 1.573], [6.225, 10.654, 9.75], [10.63, 8.22, 7.344]]}}, "run_times": ["r²SCAN response to a field in our DFT code, 4 runs (101 to 103 atoms): 30 to 35 s each on one H100."]}